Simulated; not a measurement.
{"formula": "Y6Cu11O24", "space_group": "P-1", "property": "electric field gradients and quadrupole couplings", "method": {"name": "r²SCAN", "program": "dft", "known_error": "In our tests on 74 crystals, none a known magnet or with a U, 83 quadrupole couplings lay typically 10% from the measured ones, but small ones can be far off, and in four salts with nearly degenerate d orbitals Fe's Mössbauer splittings were mostly 1.6 to 3 times too large."}, "notes": ["The gradients are for atoms at rest. Vzz is the tensor's principal value of largest size. A coupling is the size of eQVzz/h, for the isotope's tabulated quadrupole moment Q (Stone, IAEA, INDC(NDS)-0833, 2021). A site's number counts its element's sites in the structure's order.", "The gradients are those of the magnetic state, whose order, uneven filling of the orbitals or slight distortion can give a site a gradient or an asymmetry that the structure's symmetry forbids. Where it makes a site's atoms differ, the largest is given. An NQR line leaves out the hyperfine field of that order, which would split it.", "The remaining notes are on the crystal's structure and ground state.", "r²SCAN can choose the wrong magnetic order, or give one to a crystal that really has none."], "caution": "Some of these results are doubtful; see the notes after them.", "structure": {"cell": {"a": 6.263, "b": 8.087, "c": 9.902, "alpha": 113.96, "beta": 97.44, "gamma": 91.1}, "sites": [["Y", "2i", 0.0737, 0.7114, 0.1769], ["Y", "2i", 0.247, 0.6301, 0.5007], ["Y", "2i", 0.4247, 0.0381, 0.829], ["Cu", "1a", 0, 0, 0], ["Cu", "1e", 0.5, 0.5, 0], ["Cu", "1f", 0.5, 0, 0.5], ["Cu", "2i", 0.1585, 0.1629, 0.3397], ["Cu", "2i", 0.1614, 0.6704, 0.8383], ["Cu", "2i", 0.3299, 0.3359, 0.6657], ["Cu", "2i", 0.337, 0.3364, 0.1652], ["O", "2i", 0.0122, 0.3566, 0.3399], ["O", "2i", 0.0339, 0.003, 0.8174], ["O", "2i", 0.0409, 0.2931, 0.6188], ["O", "2i", 0.0642, 0.3844, 0.082], ["O", "2i", 0.2921, 0.0811, 0.0565], ["O", "2i", 0.3004, 0.9305, 0.5869], ["O", "2i", 0.3039, 0.32, 0.8421], ["O", "2i", 0.3113, 0.9662, 0.328], ["O", "2i", 0.3329, 0.7005, 0.0141], ["O", "2i", 0.3601, 0.3382, 0.4847], ["O", "2i", 0.3755, 0.5925, 0.2785], ["O", "2i", 0.3904, 0.7169, 0.7565]], "relaxed_in": "r²SCAN", "starting_structure": "a calculated one from the Materials Project"}, "values": {"sites": {"Y1": {"Vzz_1e21_V_per_m2": -4.33, "asymmetry": 0.85}, "Y2": {"Vzz_1e21_V_per_m2": 2.79, "asymmetry": 0.39}, "Y3": {"Vzz_1e21_V_per_m2": -6.25, "asymmetry": 0.25}, "Cu1": {"Vzz_1e21_V_per_m2": -8.51, "asymmetry": 0.18, "Vzz_axis": "at 87° to its shortest bond (to O)", "isotope": "63Cu", "quadrupole_coupling_size_MHz": 45.3, "highest_NQR_line_MHz": 22.7}, "Cu2": {"Vzz_1e21_V_per_m2": -5.4, "asymmetry": 0.3, "Vzz_axis": "at 83° to its shortest bond (to O)", "isotope": "63Cu", "quadrupole_coupling_size_MHz": 28.7, "highest_NQR_line_MHz": 14.6}, "Cu3": {"Vzz_1e21_V_per_m2": -9.3, "asymmetry": 0.58, "Vzz_axis": "at 89° to its shortest bond (to O)", "isotope": "63Cu", "quadrupole_coupling_size_MHz": 49.5, "highest_NQR_line_MHz": 26.1}, "Cu4": {"Vzz_1e21_V_per_m2": -12.5, "asymmetry": 0.16, "Vzz_axis": "at 89° to its shortest bond (to O)", "isotope": "63Cu", "quadrupole_coupling_size_MHz": 66.5, "highest_NQR_line_MHz": 33.4}, "Cu5": {"Vzz_1e21_V_per_m2": -9.41, "asymmetry": 0.21, "Vzz_axis": "at 87° to its shortest bond (to O)", "isotope": "63Cu", "quadrupole_coupling_size_MHz": 50.1, "highest_NQR_line_MHz": 25.2}, "Cu6": {"Vzz_1e21_V_per_m2": -11.2, "asymmetry": 0.11, "Vzz_axis": "at 88° to its shortest bond (to O)", "isotope": "63Cu", "quadrupole_coupling_size_MHz": 59.5, "highest_NQR_line_MHz": 29.8}, "Cu7": {"Vzz_1e21_V_per_m2": -5.72, "asymmetry": 0.33, "Vzz_axis": "at 88° to its shortest bond (to O)", "isotope": "63Cu", "quadrupole_coupling_size_MHz": 30.4, "highest_NQR_line_MHz": 15.5}, "O1": {"Vzz_1e21_V_per_m2": 10.6, "asymmetry": 0.94, "isotope": "17O", "quadrupole_coupling_size_MHz": 6.55, "highest_NQR_line_MHz": 1.75}, "O2": {"Vzz_1e21_V_per_m2": -10.1, "asymmetry": 0.96, "isotope": "17O", "quadrupole_coupling_size_MHz": 6.24, "highest_NQR_line_MHz": 1.66}, "O3": {"Vzz_1e21_V_per_m2": 12.9, "asymmetry": 0.14, "isotope": "17O", "quadrupole_coupling_size_MHz": 7.97, "highest_NQR_line_MHz": 2.38}, "O4": {"Vzz_1e21_V_per_m2": 9.99, "asymmetry": 0.73, "isotope": "17O", "quadrupole_coupling_size_MHz": 6.18, "highest_NQR_line_MHz": 1.71}, "O5": {"Vzz_1e21_V_per_m2": 9.53, "asymmetry": 0.78, "isotope": "17O", "quadrupole_coupling_size_MHz": 5.9, "highest_NQR_line_MHz": 1.62}, "O6": {"Vzz_1e21_V_per_m2": 12.3, "asymmetry": 0.29, "isotope": "17O", "quadrupole_coupling_size_MHz": 7.6, "highest_NQR_line_MHz": 2.24}, "O7": {"Vzz_1e21_V_per_m2": 9.7, "asymmetry": 0.81, "isotope": "17O", "quadrupole_coupling_size_MHz": 6.01, "highest_NQR_line_MHz": 1.64}, "O8": {"Vzz_1e21_V_per_m2": -10.9, "asymmetry": 0.83, "isotope": "17O", "quadrupole_coupling_size_MHz": 6.74, "highest_NQR_line_MHz": 1.83}, "O9": {"Vzz_1e21_V_per_m2": 10.1, "asymmetry": 0.8, "isotope": "17O", "quadrupole_coupling_size_MHz": 6.27, "highest_NQR_line_MHz": 1.72}, "O10": {"Vzz_1e21_V_per_m2": -11.0, "asymmetry": 0.62, "isotope": "17O", "quadrupole_coupling_size_MHz": 6.8, "highest_NQR_line_MHz": 1.92}, "O11": {"Vzz_1e21_V_per_m2": -8.63, "asymmetry": 0.91, "isotope": "17O", "quadrupole_coupling_size_MHz": 5.34, "highest_NQR_line_MHz": 1.43}, "O12": {"Vzz_1e21_V_per_m2": 9.24, "asymmetry": 0.76, "isotope": "17O", "quadrupole_coupling_size_MHz": 5.72, "highest_NQR_line_MHz": 1.57}}}, "ground_state": {"method": "r²SCAN", "program": "dft", "energy_above_hull_meV_per_atom": 28, "magnetic_order": "ferromagnetic", "kind_of_order_is_decided_in_this_method": false}, "notes_on_the_results": {"notes": ["By Löwdin's projections, Cu4's d orbitals hold 9.17 electrons, and dxy + dx²−y² − (dxz + dyz)/2 − dz² is −0.68, with z along the axis of Vzz; Cu5's d orbitals hold 9.19 electrons, and dxy + dx²−y² − (dxz + dyz)/2 − dz² is −0.64, with z along the axis of Vzz; Cu6's d orbitals hold 9.16 electrons, and dxy + dx²−y² − (dxz + dyz)/2 − dz² is −0.67, with z along the axis of Vzz. These counts move charge from anions to cations, so they compare only between sites with like neighbours, and to about 0.03 electron. A positive imbalance makes Vzz more positive, but uneven p orbitals, which aren't counted, often outweigh it.", "Where the asymmetry is near 1, Vzz's sign and axis say little.", "The remaining notes are on the crystal's structure and ground state.", "The magnetic order is undecided, since the lowest states are too close to rank with confidence.", "The gap depends on the order: in r²SCAN and on the same k-points, another state, with opposed spins and no net moment, has a gap of 0.24 eV.", "Without a U, the gap in r²SCAN of a compound with moments on an open d shell can be several times too narrow."]}, "run_times": {"this_property": ["r²SCAN single point with electric field gradients, 2 runs (41 atoms, spin-polarised): 3.6 min (128 k-points) and 10 min (240 k-points) on 16 vCPUs (Intel Xeon).", "r²SCAN single point (41 atoms, 210 k-points, spin-polarised): 6.9 min on 16 vCPUs (AMD EPYC).", "Together these used 5.5 vCPU-hours."]}}